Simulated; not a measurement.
{"series": "Permittivity and gap: perovskite LaMO₃, as a (111) film at +2% biaxial strain", "what_changes": "M", "about": "These values are gathered from the members' own records, and the series may have further members that aren't given here. A pair of members is compared in the methods that have both. The methods disagree on it if two put it in opposite orders, each by more than any stated margin, and it's otherwise too close to tell if one is within that margin. Signs are counted likewise. A percentage is null where the mean size is within the margin. Agreement between methods doesn't show that they're right.", "quantities": [{"quantity": "1000 over the static permittivity normal to the film", "methods_and_checks": ["DFT in VASP at 0 K, in small ordered cells, from structures that the learned potential PET-MAD proposed. Each functional has its own relaxations. A ferroelectric cell's permittivity is that of one frozen domain. So a dopant or strain that makes it more polar can lower it here, and yet raise it at room temperature, by bringing the Curie point nearer. No such permittivity has a check against measurements. Of the checks against measurements that bear on such cells, r²SCAN+rVV10 passed 2 and missed 1, as the members' records say."], "members": [{"member": "Al", "r²SCAN+rVV10": 35.9, "PBEsol": 33.0, "LDA": 36.0}, {"member": "Lu", "r²SCAN+rVV10": 32.4, "PBEsol": 30.1, "LDA": 32.0}, {"member": "Sc", "r²SCAN+rVV10": 32.3, "PBEsol": 30.0, "LDA": 32.1}], "agreement": {"margin": 0.5, "all methods": {"on_each_member's_sign": {"agree": 3, "disagree": 0}, "on_each_pair's_order": {"agree": 2, "disagree": 0, "too_close_to_tell": 1}}, "PBEsol against r²SCAN+rVV10": {"on_each_member's_sign": {"agree": 3, "disagree": 0}, "on_each_pair's_order": {"agree": 2, "disagree": 0, "too_close_to_tell": 1}, "mean_difference": -2.5, "mean_absolute_difference_as_percent_of_the_mean_size": 7.5, "mean_absolute_difference_in_changes_between_members_as_percent_of_their_mean_size": 16.7}, "LDA against r²SCAN+rVV10": {"on_each_member's_sign": {"agree": 3, "disagree": 0}, "on_each_pair's_order": {"agree": 2, "disagree": 0, "too_close_to_tell": 1}, "mean_difference": -0.167, "mean_absolute_difference_as_percent_of_the_mean_size": 0.7, "mean_absolute_difference_in_changes_between_members_as_percent_of_their_mean_size": 13.9}}}, {"quantity": "1000 over the mean static permittivity", "methods_and_checks": ["DFT in VASP at 0 K, in small ordered cells, from structures that the learned potential PET-MAD proposed. Each functional has its own relaxations. A ferroelectric cell's permittivity is that of one frozen domain. So a dopant or strain that makes it more polar can lower it here, and yet raise it at room temperature, by bringing the Curie point nearer. No such permittivity has a check against measurements. Of the checks against measurements that bear on such cells, r²SCAN+rVV10 passed 2 and missed 1, as the members' records say."], "members": [{"member": "Al", "r²SCAN+rVV10": 35.6, "PBEsol": 34.9, "LDA": 37.2}, {"member": "Lu", "r²SCAN+rVV10": 32.8, "PBEsol": 31.3, "LDA": 33.3}, {"member": "Sc", "r²SCAN+rVV10": 31.3, "PBEsol": 29.4, "LDA": 31.3}], "agreement": {"margin": 0.5, "all methods": {"on_each_member's_sign": {"agree": 3, "disagree": 0}, "on_each_pair's_order": {"agree": 3, "disagree": 0}}, "PBEsol against r²SCAN+rVV10": {"on_each_member's_sign": {"agree": 3, "disagree": 0}, "on_each_pair's_order": {"agree": 3, "disagree": 0}, "mean_difference": -1.37, "mean_absolute_difference_as_percent_of_the_mean_size": 4.1, "mean_absolute_difference_in_changes_between_members_as_percent_of_their_mean_size": 27.9}, "LDA against r²SCAN+rVV10": {"on_each_member's_sign": {"agree": 3, "disagree": 0}, "on_each_pair's_order": {"agree": 3, "disagree": 0}, "mean_difference": 0.7, "mean_absolute_difference_as_percent_of_the_mean_size": 2.1, "mean_absolute_difference_in_changes_between_members_as_percent_of_their_mean_size": 37.2}}}, {"quantity": "the permittivity between fields of ±1 MV/cm normal to the film", "methods_and_checks": ["DFT in VASP at 0 K, in small ordered cells, from structures that the learned potential PET-MAD proposed. Each functional has its own relaxations. For such cells it has no check against measurements."], "members": [{"member": "Al", "r²SCAN+rVV10": 27.9, "PBEsol": 30.3, "LDA": 27.7}, {"member": "Lu", "r²SCAN+rVV10": 31.1, "PBEsol": 33.0, "LDA": 31.1}, {"member": "Sc", "r²SCAN+rVV10": 30.9, "PBEsol": 33.3, "LDA": 31.2}], "agreement": {"margin": 0.9, "all methods": {"on_each_member's_sign": {"agree": 3, "disagree": 0}, "on_each_pair's_order": {"agree": 2, "disagree": 0, "too_close_to_tell": 1}}, "PBEsol against r²SCAN+rVV10": {"on_each_member's_sign": {"agree": 3, "disagree": 0}, "on_each_pair's_order": {"agree": 2, "disagree": 0, "too_close_to_tell": 1}, "mean_difference": 2.23, "mean_absolute_difference_as_percent_of_the_mean_size": 7.5, "mean_absolute_difference_in_changes_between_members_as_percent_of_their_mean_size": 15.6}, "LDA against r²SCAN+rVV10": {"on_each_member's_sign": {"agree": 3, "disagree": 0}, "on_each_pair's_order": {"agree": 2, "disagree": 0, "too_close_to_tell": 1}, "mean_difference": 0.0333, "mean_absolute_difference_as_percent_of_the_mean_size": 0.6, "mean_absolute_difference_in_changes_between_members_as_percent_of_their_mean_size": 15.6}}}, {"quantity": "the gap, in eV", "methods_and_checks": ["DFT in VASP at 0 K, in small ordered cells, from structures that the learned potential PET-MAD proposed. Each functional has its own relaxations, but for the hybrids and any G₀W₀, which are on the r²SCAN+rVV10 structures. Of the checks against measurements that bear on such cells, HSE06 passed 1 and missed none, as the members' records say."], "members": [{"member": "Al", "r²SCAN+rVV10": 4.37, "PBEsol": 3.96, "LDA": 3.91, "HSE06": 5.4, "dielectric-dependent hybrid": 5.78}, {"member": "Lu", "r²SCAN+rVV10": 5.09, "PBEsol": 4.49, "LDA": 4.43, "HSE06": 6.55, "dielectric-dependent hybrid": 6.94}, {"member": "Sc", "r²SCAN+rVV10": 4.49, "PBEsol": 3.92, "LDA": 3.88, "HSE06": 5.86, "dielectric-dependent hybrid": 6.05}], "agreement": {"margin": 0.02, "all methods": {"on_each_member's_sign": {"agree": 3, "disagree": 0}, "on_each_pair's_order": {"agree": 2, "disagree": 1}}, "PBEsol against r²SCAN+rVV10": {"on_each_member's_sign": {"agree": 3, "disagree": 0}, "on_each_pair's_order": {"agree": 2, "disagree": 1}, "mean_difference": -0.527, "mean_absolute_difference_as_percent_of_the_mean_size": 11.3, "mean_absolute_difference_in_changes_between_members_as_percent_of_their_mean_size": 26.4}, "LDA against r²SCAN+rVV10": {"on_each_member's_sign": {"agree": 3, "disagree": 0}, "on_each_pair's_order": {"agree": 2, "disagree": 1}, "mean_difference": -0.577, "mean_absolute_difference_as_percent_of_the_mean_size": 12.4, "mean_absolute_difference_in_changes_between_members_as_percent_of_their_mean_size": 27.8}, "HSE06 against r²SCAN+rVV10": {"on_each_member's_sign": {"agree": 3, "disagree": 0}, "on_each_pair's_order": {"agree": 3, "disagree": 0}, "mean_difference": 1.29, "mean_absolute_difference_as_percent_of_the_mean_size": 27.7, "mean_absolute_difference_in_changes_between_members_as_percent_of_their_mean_size": 59.7}, "dielectric-dependent hybrid against r²SCAN+rVV10": {"on_each_member's_sign": {"agree": 3, "disagree": 0}, "on_each_pair's_order": {"agree": 3, "disagree": 0}, "mean_difference": 1.61, "mean_absolute_difference_as_percent_of_the_mean_size": 34.6, "mean_absolute_difference_in_changes_between_members_as_percent_of_their_mean_size": 61.1}}}]}